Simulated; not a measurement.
{"formula": "SrY2Se3", "space_group": "P-3m1", "property": "band gap", "method": {"name": "HSE06, without phonons or spin–orbit coupling", "program": "dft", "known_error": "In our tests HSE06 closed several narrow gaps, of up to 0.3 eV, and an optical one of 0.75 eV. A zero can also be false where the real crystal has a lower symmetry."}, "notes": ["The calculation keeps the crystal's symmetry, so it could miss a gap that needs orbitals or charges to order, or atoms to pair."], "values": {"band_gap_eV": 0.0}, "structure": {"cell": {"a": 4.157, "c": 10.225}, "sites": [["Sr", "1a", 0, 0, 0], ["Y", "2d", "1/3", "2/3", 0.3497], ["Se", "1b", 0, 0, 0.5], ["Se", "2d", "1/3", "2/3", 0.8159]], "relaxed_in": "r²SCAN+rVV10", "starting_structure": "a calculated one from the Open Quantum Materials Database"}, "ground_state": {"method": "r²SCAN+rVV10", "program": "dft", "energy_above_hull_meV_per_atom": 8, "band_gap_eV": 0.0, "magnetic_order": "none"}, "run_times": {"this_property": ["HSE06 single point with band energies (6 atoms, 144 k-points, bands at 6 k-points): 28 s on 16 vCPUs (AMD EPYC)."]}}